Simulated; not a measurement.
{"formula": "Y2InSe", "space_group": "R-3m", "property": "orbital make-up of the electronic states", "method": {"name": "r²SCAN+rVV10, with Löwdin's projections of the states", "program": "our DFT code", "known_error": "In our tests on 61 crystals, our DFT code and VASP agreed within 0.05 eV on a centre and 1 point on a share nine times in ten, but another choice of orbitals often changes a share by 10 to 60% of itself, and typically moves a centre by 0.1 eV, or by 0.3 for an early metal's d and 0.7 for a metal's p."}, "notes": ["Our DFT code projects the states on free atoms' orbitals, made orthogonal by Löwdin's method, and our own script averages over energy, so counts and shares are approximate.", "A shell's centre is the mean energy of the middle 80% of its filled states, over all its element's atoms, and its marks are the means around their 10% and 90% points. Its count includes its share of the bonds, so a formally empty shell has one too.", "Energies are from the Fermi level, and states are counted down to −17 eV. A shell may have gaps between its marks, so its centre is a mean and needn't be a level. Weight in a distant band can pull a mark far out, and the centre too.", "Densities of states are of both spins, and are converged to about 5%, except beside narrow peaks and in dips. Those at the Fermi level are averaged over about 0.1 eV, so beside a steep edge they take in its tail.", "The rest of the states lies in shells that aren't named, such as most elements' outer s, or in no orbital, as between the atoms. Most metals' empty p shells aren't projected on, so their neighbours' counts and shares take in part of that weight.", "The d shell of Y is wide enough to take in part of the neighbours' states, so its weight in the filled states and at the Fermi level can be too high.", "These states are calculated without spin–orbit coupling, which would split In 5p and Se 4p."], "caution": "The crystal's structure or ground state is in some doubt; see the notes after the results.", "structure": {"cell": {"a": 3.96, "c": 23.247}, "sites": [["Y", "6c", 0, 0, 0.2418], ["In", "3a", 0, 0, 0], ["Se", "3b", 0, 0, 0.5]], "relaxed_in": "r²SCAN+rVV10", "starting_structure": "a calculated one from the Alexandria database"}, "values": {"filled_shells": {"Y 4d": {"electrons_per_atom": 2.1, "centre_eV": -2.67, "lower_mark_eV": null, "upper_mark_eV": -0.4}, "In 5s": {"electrons_per_atom": 1.2, "centre_eV": -5.48, "lower_mark_eV": -6.9, "upper_mark_eV": -4.0}, "In 5p": {"electrons_per_atom": 2.3, "centre_eV": -1.63, "lower_mark_eV": -4.3, "upper_mark_eV": -0.6}, "Se 4p": {"electrons_per_atom": 4.6, "centre_eV": -4.87, "lower_mark_eV": -5.9, "upper_mark_eV": -3.9}}, "states_at_the_fermi_level_per_eV_per_atom": 0.42, "mean_states_per_eV_per_atom_in_ranges_from_the_fermi_level": {"−1.5 to 0 eV": 0.52, "−0.3 to 0 eV": 0.4, "0 to 0.3 eV": 0.4, "0 to 1.5 eV": 0.57}, "shares_at_the_fermi_level_percent": {"Y 4d": 75, "In 5p": 17, "Se 4p": 2, "the rest": 5}, "states_at_the_fermi_level_per_eV_per_atom_of_its_element": {"Y 4d": 0.64, "In 5s": 0.008, "In 5p": 0.29, "Se 4p": 0.036}}, "ground_state": {"method": "r²SCAN+rVV10", "program": "our DFT code", "energy_above_hull_meV_per_atom": 42, "magnetic_order": "none"}, "notes_on_the_results": {"notes": ["Part of Y 4d lies far down, among the s bands, which pull its lower mark down to −7.8 eV, so that isn't given as a value.", "Within 1.5 eV of the Fermi level the density of states, per eV and atom and averaged over about 0.1 eV, is highest (1.05) at +0.95 eV. Within 1.5 eV of the Fermi level it is lowest (0.23) at +0.45 eV.", "The remaining notes are on the crystal's structure and ground state.", "The crystal lies 42 meV per atom above another structure of this formula, one from Alexandria in space group Cmcm."]}, "run_times": {"this_property": ["Our DFT code, r²SCAN+rVV10 single point with density of states (4 atoms, 11×11×11 k-mesh, 19×19×19 k-mesh for the density of states): 14 s on 16 vCPUs (AMD EPYC)."]}}